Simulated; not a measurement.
{"formula": "Nb3W2Mo4", "space_group": "P-3m1", "property": "electric field gradients and quadrupole couplings", "method": {"name": "r²SCAN", "program": "dft", "known_error": "In our tests on 74 crystals, 83 quadrupole couplings of various elements lay typically 10% from the measured ones, and within 25% four times in five, though small ones can be far off."}, "notes": ["Spin–orbit coupling is left out, which can move the gradients at and beside W. In our tests it moved some heavy elements' by next to nothing, and Bi's in Bi₂Se₃ by over half."], "caution": "Some of these results are doubtful; see the notes after them.", "structure": {"cell": {"a": 4.514, "c": 8.339}, "sites": [["Nb", "1a", 0, 0, 0], ["Nb", "2d", "1/3", "2/3", 0.439], ["W", "2d", "1/3", "2/3", 0.7817], ["Mo", "2c", 0, 0, 0.3331], ["Mo", "2d", "1/3", "2/3", 0.1105]], "relaxed_in": "r²SCAN", "starting_structure": "a calculated one from the Alexandria database"}, "values": {"sites": null}, "ground_state": {"method": "r²SCAN", "program": "dft", "energy_above_hull_meV_per_atom": 9, "magnetic_order": "none"}, "notes_on_the_results": {"notes": ["The gradients are for atoms at rest. Vzz is the tensor's principal value of largest size, in 10²¹ V/m², and η its asymmetry. C_Q is the size of eQVzz/h, for ⁹³Nb, which has spin 9/2 and Q = −320 mb (Stone, IAEA, INDC(NDS)-0833, 2021). A site's number counts its element's sites in the structure's order. None is given as a value, since a gradient at Nb didn't settle.", "The gradient at Nb1 didn't settle, since its Vzz of about +0.04 changes by 0.04 on a coarser mesh of k-points.", "At Nb2, Vzz = −1.67 along c (along its bonds to Mo and W) and η = 0, so ⁹³Nb has C_Q = 12.9 MHz and its highest NQR line at 2.16 MHz.", "By Löwdin's projections, Nb2's d orbitals hold 4.34 electrons, and dxy + dx²−y² − (dxz + dyz)/2 − dz² is +0.04, with z along the axis of Vzz. These counts move charge from anions to cations, so they compare only between sites with like neighbours, and to about 0.03 electron. A positive imbalance makes Vzz more positive, but uneven p orbitals, which aren't counted, often outweigh it.", "Vzz at other sites: W +1.76, Mo1 +0.90, Mo2 +0.09.", "At another element's site that isn't called unsure, a coarser mesh of k-points may change the gradient by up to a quarter, or by 0.04 × 10²¹ V/m² where it is small."]}, "run_times": {"this_property": ["r²SCAN single point with electric field gradients, 2 runs (9 atoms): 10 s (1,536 k-points) and 13 s (3,087 k-points) on 16 vCPUs (AMD EPYC).", "r²SCAN single point (9 atoms, 726 k-points): 19 s on 4 vCPUs (AMD EPYC).", "Together these used 7.4 vCPU-minutes."]}}